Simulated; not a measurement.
{"formula": "AlTaO4", "space_group": "I4_1md", "property": "doping limits", "method": {"name": "r²SCAN supercells of the charged native defects, at one k-point, corrected for their size, and set against HSE06's band edges", "program": "VASP 6.6.1, with our DFT code for the band edges and the permittivity, and pydefect 0.10.1 for the correction", "known_error": "Where two crystals' limits differed by 0.75 eV or more, the one with the lower value had reached the higher measured carrier density in 26 of 26 p-type pairs, mostly against three oxides, and 36 of 47 n-type ones, and in wide gaps the limits can be too hopeful by 0.7 eV or more."}, "notes": ["The limits are from vacancies of Al, Ta and O; interstitial Al, Ta and O; the antisites O on Al, O on Ta, Al on O, Ta on O, Ta on Al and Al on Ta. Net charges are in brackets, with any spin. With its electrons paired, each is taken at its usual charges, or, if it has none, at growing charges of both signs, up to one that is too great for it, and beyond 4 only as far as its ions' full charges lead. Unpaired electrons are tried where one of those states has a level for them. A listed state needn't be the defect's stable one anywhere in the gap, and at a high charge may include carriers that the host traps beside it. The supercell has 96 atoms, and its images lie 10.9 Å apart. There, at one mean-value k-point, away from Γ, VASP relaxed 85 defect structures with PBEsol, and then, with r²SCAN, each defect's best at each charge that it held. A relaxation stops, often at its first step in the second functional, once it is predicted to gain under 4 meV more in the first or 8 meV in the second, and that gain is counted. One that runs out of steps may have up to 50 meV left. The size correction (after Kumagai and Oba) uses a static permittivity of 18 to 35 by axis.", "A limit is the Fermi level at which the first of these native defects costs nothing, and says nothing of whether a dopant dissolves or is shallow.", "The remaining notes are on the crystal's structure and ground state.", "In a wide-gap oxide of Ti, V, Nb, Ta, Mo or W, the gap in r²SCAN is typically 0 to 15% below the measured edge of absorption, by our tests."], "caution": "Some of these results are doubtful; see the notes after them.", "values": {"host_band_gap_eV": 4.28, "p_type_limit_above_valence_band_eV": 1.62, "n_type_limit_below_conduction_band_eV": 0.22, "growth_for_these_limits": "the best for each doping", "are_only_lower_bounds": true}, "structure": {"cell": {"a": 6.468, "c": 5.914}, "sites": [["Al", "4a", 0, 0, 0], ["Ta", "4a", 0, 0, 0.4895], ["O", "8b", 0, 0.1941, 0.7623], ["O", "8b", 0, 0.1997, 0.2486]], "relaxed_in": "r²SCAN", "starting_structure": "a calculated one from the Alexandria database"}, "ground_state": {"method": "r²SCAN", "program": "our DFT code", "energy_above_hull_meV_per_atom": 42, "magnetic_order": "none"}, "notes_on_the_results": {"notes": ["Aligned by the mean electrostatic potential, HSE06's valence-band top lies 0.77 eV below r²SCAN's, and its conduction-band bottom 0.31 eV above r²SCAN's, whose gap is 3.19 eV with the supercell's settings. These values leave out spin–orbit coupling, which narrows the ground state's gap by 0.03 eV. HSE06 can make a gap this wide too narrow, and both limits too hopeful. In our tests the limits were up to 0.7 eV too hopeful in main-group oxides and nitrides, and the gaps fell shortest in salts, while those of titanates and a tantalate were about right. The chemical potentials are bounded by the crystal's competing phases, calculated in our DFT code with r²SCAN at 0 K, and by O₂ at 1000 K and 1 bar, with free energies from CODATA and the NIST-JANAF tables. Any lower form of its own formula is ignored. These energies put the crystal 14 meV per atom above its competing phases of other formulas, which is within the functional's error, so it is taken as level with them, which narrows the chemical potentials' range or fixes them.", "p-type limit: 1.62 eV, counted from the valence-band top into the gap. With the Fermi level there, Ta on Al (2+) costs nothing. This is with chemical potentials, counted from the elements at 0 K, of −6.62 eV for Al, −8.07 eV for Ta and −1.10 eV for O, in equilibrium with O₂ gas at 1000 K and 1 bar, solid Al₂O₃ from the Materials Project and solid Ta₂O₅ (structure by analogy). The limit depends on how stable solid Ta₂O₅ really is, for which only a predicted structure was used.", "In that growth, with the Fermi level at the valence-band top, the formation energies, in the order in which the donors would pin it, are −3.23 eV for Ta on Al (2+), −3.21 eV for interstitial Al (3+), −3.66 eV for Al on O (5+), −1.31 eV for the O vacancy (2+), −3.26 eV for interstitial Ta (5+), −1.55 eV for Ta on O (6+, spin 1/2), −0.49 eV for Al on O (4+, spin 1/2), −0.38 eV for interstitial Ta (4+, spin 1/2), 0.12 eV for Ta on Al (+, spin 1/2), 0.79 eV for Ta on O (5+), 1.98 eV for Al on O (3+), 3.69 eV for Ta on O (4+, spin 1/2), 2.05 eV for the O vacancy (+, spin 1/2), 6.40 eV for Ta on O (3+), 5.92 eV for Al on O (2+, spin 1/2), 9.45 eV for Ta on O (2+, spin 1/2), 9.64 eV for Al on O (+, spin 1) and 12.69 eV for Ta on O (+). For Ta on O (7+) there is only a rough estimate from PBEsol, by which it would pin the Fermi level later. Ta on Al (2+) has 6 O at 1.95 to 1.99 Å, where Al had 6 O at 1.88 to 1.96 Å.", "n-type limit: 0.22 eV, counted from the conduction-band bottom into the gap. With the Fermi level there, Al on Ta (2−) costs nothing. By HSE06's edges that is too near the edge to tell whether n-type doping is hindered. This is with chemical potentials, counted from the elements at 0 K, of −1.92 eV for Al, −0.23 eV for Ta and −4.23 eV for O, in equilibrium with solid Al₂O₃ from the Materials Project, solid Ta₂O₅ (structure by analogy) and solid Al₂Ta₆O₁₁ from our own calculations. The limit depends on how stable solid Ta₂O₅ and solid Al₂Ta₆O₁₁ really are, for which only a predicted structure was used.", "In that growth, with the Fermi level at the conduction-band bottom, the formation energies, in the order in which the acceptors would pin it, are −0.44 eV for Al on Ta (2−), 0.51 eV for the Al vacancy (3−), 3.84 eV for the Ta vacancy (5−), 5.26 eV for O on Al (5−), 2.58 eV for interstitial O (2−), 5.54 eV for the Ta vacancy (4−, spin 1/2), 6.39 eV for O on Al (4−, spin 1/2), 9.40 eV for O on Ta (5−), 6.60 eV for O on Al (3−), 10.22 eV for O on Ta (4−, spin 1/2), 2.63 eV for Al on Ta (−, spin 1/2), 12.41 eV for O on Ta (3−), 9.49 eV for O on Al (2−, spin 1/2), 5.32 eV for Ta on O (−), 5.72 eV for interstitial O (−, spin 1/2), 6.18 eV for Al on O (−), 14.11 eV for O on Ta (2−, spin 1/2), 12.21 eV for O on Al (−) and 17.36 eV for O on Ta (−). Al on Ta (2−) has 6 O at 1.89 to 1.98 Å, where Ta had 6 O at 1.92 to 2.04 Å.", "O on Al (+) and O on Ta (+) are left out, since each doesn't hold that charge here, and takes electrons from the valence band or from distant atoms. O on Ta (7−), O on Ta (6−), Al on O (3−), Al on O (2−), Ta on O (3−) and Ta on O (2−) are left out, since each doesn't hold that charge here, and gives electrons to the conduction band or to distant atoms. Whether a defect holds a charge was tested only in PBEsol or r²SCAN, so a state that is left out might be held with the Fermi level between r²SCAN's band edge and HSE06's. The n-type limit lies beyond r²SCAN's own band edge, so such a state could pin the Fermi level sooner.", "A self-trapped electron in the perfect crystal, which isn't counted here, costs nothing with the Fermi level 0.26 eV below the conduction-band bottom, so by this method it pins the Fermi level there first.", "The remaining notes are on the crystal's structure and ground state.", "The crystal lies 42 meV per atom above another structure of this formula, a measured one (COD 9004254) in space group Pbcn."]}, "run_times": {"this_property": ["Our DFT code, r²SCAN single point (12 atoms, 72 k-points): 15 s on 4 vCPUs (Intel Xeon).", "Our DFT code, HSE06 single point (12 atoms, 45 k-points): 11 s on 16 vCPUs (AMD EPYC).", "Our DFT code, r²SCAN single point with band energies (12 atoms, 192 k-points, bands at 4 k-points): 7 s on 4 vCPUs (Intel Xeon).", "Our DFT code, r²SCAN DFPT Γ-point phonons, permittivity and Born charges with their ground state (12 atoms, 72 k-points, further k-points of its own for the field's response): 22 s on 16 vCPUs (AMD EPYC).", "pydefect, finite-size charge corrections, 123 runs: 2 to 5 s each on 4 vCPUs, summing to 4.8 min.", "Its runs, timed or not, include those on the perfect crystal, and any on an element, but not those behind its hull of competing phases."]}}